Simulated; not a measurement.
{"formula": "C14H11GdN2O11", "space_group": "P-1", "property": "effective masses", "method": {"name": "r²SCAN+rVV10 without spin–orbit coupling or phonons, as the bare bands' conductivity masses, averaged over each edge's carriers at 300 K", "program": "The DFT code and BoltzTraP2 26.3.1"}, "notes": ["A carrier's mass is the harmonic mean over directions.", "The distance to the next band is the least at one k-point, among the states within 0.1 eV of the edge.", "Spin–orbit coupling on its heavy atoms can change the masses markedly.", "The moments are held in their order, which a real crystal may have lost at 300 K. Another order, even of nearly the same energy, can halve or double a heavy mass.", "Values are capped at 50 mₑ. A heavier mass is only rough, and the interpolation's noise can make it far too light.", "Coordinates of k are in the reciprocal axes of the conventional cell.", "The remaining notes are on the crystal's structure and ground state.", "The gap in r²SCAN+rVV10 is typically 20 to 30% too narrow, by our tests.", "r²SCAN+rVV10 can choose the wrong magnetic order, or give one to a crystal that really has none."], "caution": "Some of these results are doubtful; see the notes after them.", "structure": {"cell": {"a": 8.966, "b": 9.215, "c": 9.16, "alpha": 85.79, "beta": 90.29, "gamma": 85.33}, "sites": [["N", "2i", 0.123, 0.1668, 0.1643], ["N", "2i", 0.1362, 0.8778, 0.7256], ["H", "2i", 0.0175, 0.6623, 0.5309], ["H", "2i", 0.1318, 0.4013, 0.4108], ["H", "2i", 0.3063, 0.2451, 0.6777], ["H", "2i", 0.312, 0.5049, 0.5393], ["H", "2i", 0.3227, 0.6727, 0.0634], ["H", "2i", 0.3216, 0.585, 0.3331], ["H", "2i", 0.4016, 0.386, 0.4454], ["H", "2i", 0.4173, 0.6467, 0.9272], ["H", "2i", 0.438, 0.0229, 0.5818], ["H", "2i", 0.4598, 0.883, 0.183], ["H", "2i", 0.4918, 0.1443, 0.1], ["Gd", "2i", 0.0911, 0.6294, 0.8528], ["C", "2i", 0.0577, 0.2676, 0.8263], ["C", "2i", 0.0551, 0.999, 0.7598], ["C", "2i", 0.1027, 0.0278, 0.206], ["C", "2i", 0.1198, 0.1336, 0.755], ["C", "2i", 0.221, 0.7782, 0.3031], ["C", "2i", 0.2265, 0.9235, 0.2222], ["C", "2i", 0.259, 0.2076, 0.1325], ["C", "2i", 0.2581, 0.1408, 0.6878], ["C", "2i", 0.2714, 0.3687, 0.0988], ["C", "2i", 0.2709, 0.8854, 0.6662], ["C", "2i", 0.3323, 0.0175, 0.6367], ["C", "2i", 0.3516, 0.7425, 0.6306], ["C", "2i", 0.3656, 0.9644, 0.1764], ["C", "2i", 0.3838, 0.1083, 0.131], ["O", "2i", 0.0345, 0.3708, 0.3817], ["O", "2i", 0.0406, 0.7478, 0.0776], ["O", "2i", 0.1153, 0.3841, 0.7881], ["O", "2i", 0.1347, 0.7587, 0.404], ["O", "2i", 0.1472, 0.4477, 0.0758], ["O", "2i", 0.2928, 0.6269, 0.6768], ["O", "2i", 0.3129, 0.459, 0.4451], ["O", "2i", 0.3229, 0.6788, 0.2632], ["O", "2i", 0.3225, 0.696, 0.9579], ["O", "2i", 0.3965, 0.4152, 0.0968], ["O", "2i", 0.4678, 0.7486, 0.5574]], "relaxed_in": "r²SCAN+rVV10", "starting_structure": "a measured one from the Crystallography Open Database"}, "values": {"electron_mass_mₑ": 6.8, "electron_masses_by_direction_mₑ": {"along [101]": 4.4, "along [10−1]": 4.9, "normal to the ac plane": "over 50"}, "electron_density_of_states_mass_mₑ": 7.9, "effective_density_of_conduction_states_at_300_K_per_cm3": 5.6e+20, "conduction_bottom_at": "near k = (−0.3, 0.03, 0.33)", "distance_to_the_next_conduction_band_of_its_spin_eV": 0.0, "hole_mass_mₑ": 10, "hole_masses_by_direction_mₑ": {"at 8° from the normal to the bc plane": 5.0, "at 16° from the normal to the ac plane": 15, "at 18° from c": 32}, "hole_density_of_states_mass_mₑ": 8.2, "effective_density_of_valence_states_at_300_K_per_cm3": 5.9e+20, "valence_top_at": "zone-boundary point k = (0.5, 0.5, 0.5)", "distance_to_the_next_valence_band_of_its_spin_eV": 0.01}, "ground_state": {"method": "r²SCAN+rVV10", "program": "dft", "energy_above_hull_meV_per_atom": 159, "magnetic_order": "antiferromagnetic", "kind_of_order_is_decided_in_this_method": false}, "notes_on_the_results": {"notes": ["Electrons, whose edge lies at a point near k = (−0.3, 0.03, 0.33): 4.41 mₑ along [101], 4.89 along [10−1] and 100 normal to the ac plane, with a harmonic mean of 6.79. Their density-of-states mass, with all bands and valleys, is 7.92 mₑ. At the edge's own wavevector, the next band of its spin lies 0.23 eV higher. Among the states within 0.1 eV of the edge, that vertical distance falls to zero.", "HSE06 puts the valence top at zone-boundary point k = (0.5, 0, −0.5), so the holes' masses may differ from these.", "The remaining notes are on the crystal's structure and ground state.", "The crystal's relaxation moved far from the starting structure.", "Its volume ends 6% smaller than in the measured structure from which it began. The calculation leaves out thermal and zero-point expansion.", "The magnetic order is undecided, since the lowest states are too close to rank with confidence."], "on_the_method": {"known_error": "We have no test on magnets or on bands as narrow as its electrons' and holes', whose masses depend strongly on the functional, and whose real carriers often hop as small polarons."}}, "run_times": {"this_property": ["r²SCAN+rVV10 single point with band energies, 8 runs (78 atoms, 54 k-points, spin-polarised): from 86 s (bands at 1 k-point) to 7.2 min (bands at 160 k-points) on 16 vCPUs (AMD EPYC), summing to 42 min.", "BoltzTraP2, band interpolation and Boltzmann transport (78 atoms, 22 bands, 484 irreducible k-points): 7 s on 4 vCPUs (AMD EPYC).", "Together these used 11 vCPU-hours."]}}